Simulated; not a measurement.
{"formula": "La3RhIn3Pb2", "space_group": "P-62m", "property": "electric field gradients and quadrupole couplings", "method": {"name": "r²SCAN", "program": "dft", "known_error": "In our tests on 74 crystals, 83 quadrupole couplings of various elements lay typically 10% from the measured ones, and within 25% four times in five, though small ones can be far off."}, "notes": ["The gradients are for atoms at rest. Vzz is the tensor's principal value of largest size. A coupling is the size of eQVzz/h, for the isotope's tabulated quadrupole moment Q (Stone, IAEA, INDC(NDS)-0833, 2021).", "Spin–orbit coupling is left out, which can move the gradients at and beside In and Pb. In our tests it moved some heavy elements' by next to nothing, and Bi's in Bi₂Se₃ by over half.", "We haven't compared a gradient at Pb with measurement, so the known error doesn't cover it."], "caution": "Some of these results are doubtful; see the notes after them.", "structure": {"cell": {"a": 7.869, "c": 4.643}, "sites": [["La", "3f", 0.3844, 0, 0], ["Rh", "1a", 0, 0, 0], ["In", "3g", 0.7762, 0, 0.5], ["Pb", "2d", "1/3", "2/3", 0.5]], "relaxed_in": "r²SCAN", "starting_structure": "a calculated one from the Alexandria database"}, "values": {"sites": {"La": {"Vzz_1e21_V_per_m2": -2.29, "asymmetry": 0.73, "isotope": "139La", "quadrupole_coupling_size_MHz": 11.4, "highest_NQR_line_MHz": 2.3}, "Rh": {"Vzz_1e21_V_per_m2": 1.63, "asymmetry": 0.0}, "In": {"Vzz_1e21_V_per_m2": -14.4, "asymmetry": 0.09, "Vzz_axis": "along c", "isotope": "115In", "quadrupole_coupling_size_MHz": 268, "highest_NQR_line_MHz": 44.6}, "Pb": {"Vzz_1e21_V_per_m2": -44.8, "asymmetry": 0.0}}}, "ground_state": {"method": "r²SCAN", "program": "dft", "energy_above_hull_meV_per_atom": 0, "magnetic_order": "none"}, "notes_on_the_results": {"notes": ["By Löwdin's projections, In's p orbital along the axis of Vzz holds 0.86 electrons, and the two across it 0.63 each on average. These counts move charge from anions to cations, so they compare only between sites with like neighbours, and to about 0.03 electron. In our tests such counts followed large changes of a gradient, but not always those of about 10%.", "At La, Rh and Pb, a coarser mesh of k-points may change the gradient by up to a quarter, or by 0.04 × 10²¹ V/m² where it is small."]}, "run_times": {"this_property": ["r²SCAN single point with electric field gradients (9 atoms, 2,178 k-points): 30 s on 16 vCPUs (Intel Xeon).", "r²SCAN single point with electric field gradients (9 atoms, 896 k-points): 81 s on 4 vCPUs (Intel Xeon).", "r²SCAN single point (9 atoms, 539 k-points): 71 s on 4 vCPUs (Intel Xeon).", "Together these used 18 vCPU-minutes."]}}